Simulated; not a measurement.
{"formula": "C15H9BrN2O", "space_group": "P-1", "property": "refractive index and optical absorption", "method": {"name": "r²SCAN+rVV10 by independent particles, moved to HSE06's gap, without excitons, local fields, phonons or spin–orbit coupling", "program": "dft", "known_error": "In our tests on three crystals of molecules or rare-gas atoms the refractive index was 6 to 9% too high, partly because their relaxed cells are denser than the measured ones."}, "notes": ["Local fields, which are strong in a molecule or a molecular ion, would lower the index most along its bonds, and can halve the birefringence, though they hardly changed a carbonate's.", "The onsets rest on HSE06's gap, which is too narrow in such crystals, and leave out excitons, which lower a real edge and so take back much of that error, or reverse it. In our two tests, that gap lay 0.3 and 0.4 eV above the measured edge of absorption.", "Coordinates of k are in the reciprocal axes of the conventional cell.", "The remaining notes are on the crystal's structure and ground state.", "In a crystal of molecules, the gap in r²SCAN+rVV10 was typically 35 to 45% narrower than by G₀W₀ in our tests."], "structure": {"cell": {"a": 6.022, "b": 8.205, "c": 12.515, "alpha": 87.7, "beta": 79.16, "gamma": 86.48}, "sites": [["C", "2i", 0.0169, 0.0672, 0.3002], ["C", "2i", 0.0287, 0.9323, 0.1297], ["C", "2i", 0.0541, 0.2263, 0.4621], ["C", "2i", 0.0853, 0.4712, 0.1853], ["C", "2i", 0.1037, 0.3917, 0.6216], ["C", "2i", 0.1323, 0.0192, 0.1973], ["C", "2i", 0.1376, 0.1575, 0.3659], ["C", "2i", 0.1432, 0.5496, 0.7722], ["C", "2i", 0.1945, 0.1065, 0.8343], ["C", "2i", 0.2055, 0.5603, 0.2446], ["C", "2i", 0.207, 0.3083, 0.5178], ["C", "2i", 0.208, 0.9763, 0.6652], ["C", "2i", 0.241, 0.4805, 0.6734], ["C", "2i", 0.2723, 0.6389, 0.8321], ["C", "2i", 0.3133, 0.0641, 0.7316], ["H", "2i", 0.1226, 0.7748, 0.4993], ["H", "2i", 0.1198, 0.8959, 0.0504], ["H", "2i", 0.1666, 0.4188, 0.1088], ["H", "2i", 0.3053, 0.0532, 0.1694], ["H", "2i", 0.3015, 0.9409, 0.586], ["H", "2i", 0.3162, 0.1714, 0.3328], ["H", "2i", 0.3823, 0.58, 0.2134], ["H", "2i", 0.4161, 0.4942, 0.6357], ["H", "2i", 0.4853, 0.1005, 0.7042], ["O", "2i", 0.4126, 0.3089, 0.4854], ["N", "2i", 0.1155, 0.6279, 0.339], ["N", "2i", 0.3756, 0.7079, 0.8831], ["Br", "2i", 0.3451, 0.2111, 0.9303]], "relaxed_in": "r²SCAN+rVV10", "starting_structure": "a measured one from the Crystallography Open Database"}, "values": {"refractive_index_at_long_wavelengths": 1.91, "electronic_permittivity": 3.75, "refractive_index_at_589_nm": 2.03, "refractive_index_at_589_nm_by_polarisation": {"at 35° from b": 1.56, "at 35° from a": 1.95, "at 39° from c": 2.58}, "birefringence_at_long_wavelengths": 0.768, "birefringence_at_589_nm": 1.019, "abbe_number": 7.3, "onset_of_direct_absorption_at_1_per_μm_eV": 2.99, "onset_above_band_gap_eV": 0.05, "onset_of_direct_absorption_at_10_per_μm_eV": 3.13, "direct_absorption_at_589_nm_per_μm": 0, "efficiency_of_an_ideal_solar_cell_0.5_μm_thick_by_direct_absorption_percent": 4.5}, "ground_state": {"method": "r²SCAN+rVV10", "program": "dft", "energy_above_hull_meV_per_atom": 331, "magnetic_order": "none"}, "notes_on_the_results": {"notes": ["Every transition is moved up by 0.68 eV, which makes the least direct gap 2.98 eV, as in HSE06. The band gap in HSE06 is 2.94 eV, and without phonons nothing is absorbed between the two.", "The transition across r²SCAN+rVV10's least direct gap, at a point near k = (0.15, −0.1, 0.31), is weak: its Kane energy 2|p|²/m is 0.03 eV, as a mean over polarisations. The first transition at that point whose mean Kane energy is 1 eV or more lies 0.25 eV higher.", "Some polarisation reaches 1 per μm at 2.98 eV, and at 3.79 eV all of them do, a spread of 0.81 eV. The first polarisation lies at 41° from c and the last at 32° from a, 89° apart.", "Up to 10 eV, the mean ε₂, smoothed by 0.1 eV, has 6 peaks, of which the lowest in energy and the most prominent are 6.5 at 3.2 eV, 2.4 at 3.8 eV, 3.2 at 5.6 eV and 2.8 at 9.0 eV.", "The mean indices, the absorption, its onsets and the efficiency are from n and k averaged over the three principal polarisations, whose permittivities are the eigenvalues of the complex tensor. The electronic permittivity is the mean of those eigenvalues in the static limit, and so needn't be the mean index squared.", "Sunlight (AM1.5G) offers 2.2 mA/cm² above the band gap of 2.94 eV, of which a film 500 nm thick on a mirror, with no reflection at its front, absorbs 1.9. With only the radiative loss of a perfect absorber with that gap, a film's efficiency would be 4.5%."]}, "run_times": {"this_property": ["HSE06 single point with band energies (56 atoms, 16 k-points, bands at 7 k-points): 32 s on 32 vCPUs (AMD EPYC).", "r²SCAN+rVV10 single point with independent-particle optics (56 atoms, 30 k-points, 234 bands, k·p interpolation between the k-points): 81 s on 16 vCPUs (Intel Xeon).", "r²SCAN+rVV10 single point with independent-particle optics (56 atoms, 30 k-points, 1 k-point for the optics, 74 empty bands): 31 s on 16 vCPUs (AMD EPYC).", "Together these used 47 vCPU-minutes."]}}